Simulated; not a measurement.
{"formula": "BaIn6Br8", "space_group": "P-3", "property": "orbital make-up of the electronic states", "method": {"name": "r²SCAN+rVV10, with Löwdin's projections of the states", "program": "our DFT code", "known_error": "In our tests on 61 crystals, our DFT code and VASP agreed within 0.05 eV on a centre and 1 point on a share nine times in ten, but another choice of orbitals often changes a share by 10 to 60% of itself, and typically moves a centre by 0.1 eV, or by 0.3 for an early metal's d and 0.7 for a metal's p."}, "notes": ["Our DFT code projects the states on free atoms' orbitals, made orthogonal by Löwdin's method, and our own script averages over energy, so counts and shares are approximate.", "A shell's centre is the mean energy of the middle 80% of its filled states, over all its element's atoms, and its marks are the means around their 10% and 90% points. Its count includes its share of the bonds, so a formally empty shell has one too.", "Energies are from the valence-band top, and states are counted down to −17 eV. A shell may have gaps between its marks, so its centre is a mean and needn't be a level. Weight in a distant band can pull a mark far out, and the centre too.", "The shares of the highest filled and the lowest empty state are means over any states that are degenerate with them. Those within 0.3 eV can differ, since a flatter band nearby can outweigh that state.", "The rest of the states lies in shells that aren't named, such as most elements' outer s, or in no orbital, as between the atoms. Most metals' empty p shells aren't projected on, so their neighbours' counts and shares take in part of that weight.", "The empty d shell of Ba is projected on for the shares, and not for the counts.", "The d shell of Ba is wide enough to take in part of the neighbours' states, so its weight in the filled states can be too high.", "These states are calculated without spin–orbit coupling, which would split Ba 5p, Br 4p and In 5p.", "The remaining notes are on the crystal's structure and ground state.", "The gap of a halide in r²SCAN+rVV10 is typically 25 to 35% too narrow, by our tests."], "values": {"filled_shells": {"Ba 5p": {"electrons_per_atom": 6.0, "centre_eV": -13.16, "lower_mark_eV": -13.9, "upper_mark_eV": -13.0}, "In 5s": {"electrons_per_atom": 1.8, "centre_eV": -2.88, "lower_mark_eV": -5.3, "upper_mark_eV": -0.4}, "In 5p": {"electrons_per_atom": 1.0, "centre_eV": null, "lower_mark_eV": null, "upper_mark_eV": -1.3}, "Br 4p": {"electrons_per_atom": 5.4, "centre_eV": -2.75, "lower_mark_eV": -4.4, "upper_mark_eV": -1.3}}, "shares_within_0.3_eV_of_the_valence_band_top_percent": {"In 5s": 54, "Br 4p": 40, "In 5p": 4, "Ba 5d": 1, "the rest": 2}, "shares_within_0.3_eV_of_the_conduction_band_bottom_percent": {"In 5p": 52, "Ba 5d": 23, "Br 4p": 8, "In 5s": 4, "the rest": 12}, "shares_of_the_highest_filled_state_percent": {"In 5s": 54, "Br 4p": 42, "In 5p": 2, "Ba 5d": 1, "the rest": 1}, "shares_of_the_lowest_empty_state_percent": {"In 5p": 68, "In 5s": 8, "Br 4p": 7, "Ba 5d": 5, "the rest": 12}}, "structure": {"cell": {"a": 11.269, "c": 4.482}, "sites": [["Ba", "1a", 0, 0, 0], ["In", "6g", 0.0974, 0.463, 0.2423], ["Br", "2d", "1/3", "2/3", 0.7471], ["Br", "6g", 0.0643, 0.7702, 0.261]], "relaxed_in": "r²SCAN+rVV10", "starting_structure": "a calculated one from the Alexandria database"}, "ground_state": {"method": "r²SCAN+rVV10", "program": "our DFT code", "energy_above_hull_meV_per_atom": 73, "magnetic_order": "none"}, "notes_on_the_results": {"notes": ["Part of In 5p lies far down, among the s bands, which pull its lower mark down to −14.9 eV, and can pull its centre too, which comes out at −4.42 eV, so neither is given as a value.", "The highest energy at which Ba 5p holds most of the states is −13.02 eV, and the next band begins 7.35 eV above that."]}, "run_times": {"this_property": ["Our DFT code, r²SCAN+rVV10 single point with density of states, 2 runs (15 atoms, 54 k-points, 468-point k-mesh for the density of states): 47 to 51 s each on 16 vCPUs (Intel Xeon).", "Of these, the runs added for the analysis of the shells (methods run: r²SCAN+rVV10) used 14 vCPU-minutes.", "Of these, the runs added for the analysis of the band edges (methods run: r²SCAN+rVV10) used 13 vCPU-minutes.", "A calculation may also rest on runs that weren't added for it."]}}